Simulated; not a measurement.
{"formula": "Mg3Nb6O11", "space_group": "P-3m1", "property": "Seebeck coefficient against doping and temperature", "of": {"carriers": "electrons"}, "method": {"name": "Boltzmann equation at a constant relaxation time, on r²SCAN's bands with spin–orbit coupling", "program": "The DFT code and BoltzTraP2 26.3.1", "known_error": "In our tests on 18 doped crystals with gaps under 1 eV in r²SCAN, it missed 76 measured coefficients by 24 μV/K in the median, and nine in ten by under 100."}, "notes": ["BoltzTraP2 interpolated the bands from 107 k-points that symmetry leaves distinct, and misses further points near the edges by about 1 meV.", "The undoped values hang on the gap, and the coefficient above all on the assumption that electrons and holes have the same relaxation time. At 300 K they hold only for a perfect crystal, since a real one's defects can outnumber so few carriers.", "Each mass is that of one parabolic band with as many electrons and the same conductivity or Seebeck coefficient. Those are of the electrons alone, and count the undoped crystal's own among them.", "The values without an axis are for grains of all orientations side by side.", "While one sign of carrier conducts, the coefficient depends on how the relaxation time changes with energy, and not on its length. The second set of values has scattering in proportion to the density of states, which in doped crystals missed measurements by more, nearly always falling short, and sometimes had the wrong sign.", "The highest power factor is sought among the dopings of 10¹⁷ to 10²¹ per cm³ that give the coefficient the carriers' own sign, and leave the Fermi level within 0.5 eV of the gap.", "Doping only moves the Fermi level in the static crystal's bands, which is crude at 10²¹ per cm³. Phonon drag and polarons are left out, and whether the crystal can be so doped or so heated isn't calculated."], "caution": "Some of these results are doubtful; see the notes after them.", "structure": {"cell": {"a": 6.049, "c": 7.467}, "sites": [["Mg", "1a", 0, 0, 0], ["Mg", "2d", "1/3", "2/3", 0.0764], ["Nb", "6i", 0.1544, 0.8456, 0.653], ["O", "2d", "1/3", "2/3", 0.8124], ["O", "3f", 0.5, 0, 0.5], ["O", "6i", 0.1559, 0.8441, 0.1733]], "relaxed_in": "r²SCAN", "starting_structure": "a measured one from the Crystallography Open Database"}, "values": {"net_doping_per_cm3": [1e+18, 1e+19, 1e+20, 1e+21], "seebeck_coefficient_microvolt_per_K": {"300 K": [-622, -425, -234, -76], "600 K": [-163, -415, -308, -121], "900 K": [-53, -100, -277, -146]}, "seebeck_coefficient_with_scattering_by_density_of_states_microvolt_per_K": {"300 K": [-557, -360, -174, -57], "600 K": [-151, -374, -266, -101], "900 K": [-108, -145, -268, -140]}, "seebeck_coefficient_by_axis_microvolt_per_K": {"a": {"300 K": [-616, -418, -227, -74], "600 K": [-69, -385, -308, -128], "900 K": [23, -27, -261, -157]}, "c": {"300 K": [-635, -438, -247, -79], "600 K": [-404, -470, -309, -111], "900 K": [-286, -302, -307, -124]}}, "conductivity_over_relaxation_time_1e18_per_ohm_m_s": {"300 K": [0.02, 0.2, 1.9, 15], "600 K": [0.1, 0.19, 1.6, 13], "900 K": [0.77, 0.8, 1.5, 12]}, "conductivity_over_relaxation_time_by_axis_1e18_per_ohm_m_s": {"a": {"300 K": [0.02, 0.2, 1.9, 14], "600 K": [0.11, 0.19, 1.5, 13], "900 K": [0.87, 0.88, 1.5, 11]}, "c": {"300 K": [0.02, 0.2, 2.0, 18], "600 K": [0.085, 0.2, 1.7, 15], "900 K": [0.57, 0.63, 1.6, 12]}}, "undoped_seebeck_coefficient_microvolt_per_K": {"300 K": -212, "600 K": -98, "900 K": -48}, "undoped_seebeck_coefficient_with_scattering_by_density_of_states_microvolt_per_K": {"300 K": -39, "600 K": -93, "900 K": -104}, "undoped_seebeck_coefficient_by_axis_microvolt_per_K": {"a": {"300 K": -98, "600 K": 1, "900 K": 28}, "c": {"300 K": -515, "600 K": -371, "900 K": -283}}, "undoped_conductivity_over_relaxation_time_1e18_per_ohm_m_s": {"300 K": 0.00035, "600 K": 0.098, "900 K": 0.77}, "undoped_conductivity_over_relaxation_time_by_axis_1e18_per_ohm_m_s": {"a": {"300 K": 0.00038, "600 K": 0.11, "900 K": 0.87}, "c": {"300 K": 0.00029, "600 K": 0.078, "900 K": 0.57}}, "undoped_carriers_of_each_sign_per_cm3": {"300 K": 1e+16, "600 K": 3.6e+18, "900 K": 3.4e+19}, "fermi_level_above_the_conduction_band_bottom_eV": {"300 K": [-0.12, -0.06, 0.0, 0.11], "600 K": [-0.23, -0.18, -0.07, 0.09], "900 K": [-0.24, -0.22, -0.14, 0.06]}, "conductivity_mass_in_electron_masses": {"300 K": [1.4, 1.4, 1.5, 1.9], "600 K": [1.8, 1.8, 1.8, 2.1], "900 K": [2.1, 2.1, 2.1, 2.4]}, "seebeck_mass_in_electron_masses": {"300 K": [2.7, 2.7, 2.8, 2.6], "600 K": [2.6, 2.6, 2.5, 2.3], "900 K": [2.2, 2.2, 2.2, 2.0]}, "highest_power_factor_over_relaxation_time_1e10_W_per_m_K2_s": {"300 K": 13, "600 K": 23, "900 K": 26}, "doping_at_that_power_factor_per_cm3": {"300 K": 3e+20, "600 K": 5e+20, "900 K": 7e+20}, "seebeck_coefficient_at_that_power_factor_microvolt_per_K": {"300 K": -152, "600 K": -176, "900 K": -181}, "gap_of_these_bands_eV": 0.47}, "ground_state": {"method": "r²SCAN", "program": "dft", "energy_above_hull_meV_per_atom": 0, "magnetic_order": "none"}, "notes_on_the_results": {"notes": ["The undoped crystal's own electrons and holes change the coefficient by 10 μV/K or more up to 10¹⁹ per cm³ at 600 K and up to 10²⁰ at 900 K, and the second set's often at heavier doping and lower temperature too. Those values hang on the gap, and on giving electrons and holes the same relaxation time. r²SCAN usually makes a gap too narrow. HSE06 gives these bands a gap of 1.20 eV.", "The bands have a gap of 0.47 eV, against a gap of 0.50 eV without spin–orbit coupling.", "Within 0.3 eV of their bottom, the conduction bands have minima at L (3 valleys). Valleys with a barrier of under 15 meV between them count as one.", "The remaining notes are on the crystal's structure and ground state.", "At its size, the gap in r²SCAN is typically 20 to 40% too narrow, by our tests, and can be under half the real one."]}, "run_times": {"this_property": ["r²SCAN+SOC single point with band energies, 3 runs (20 atoms, 100 k-points): from 23 s (bands at 5 k-points) to 3.0 min (bands at 118 k-points) on 16 vCPUs, summing to 5.2 min.", "BoltzTraP2, band interpolation and Boltzmann transport (20 atoms, 7 bands, 107 irreducible k-points): 3 s on 4 vCPUs (Intel Xeon).", "BoltzTraP2, band interpolation and search for valleys (20 atoms, 7 bands, 107 irreducible k-points): 2 s on 4 vCPUs (Intel Xeon).", "Together these used 83 vCPU-minutes."]}}